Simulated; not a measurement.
{"formula": "YNi", "space_group": "Pnma", "property": "shifts of the vibrations at Γ with pressure", "method": {"name": "harmonic modes at Γ, from force constants by perturbation theory in r²SCAN, in cells with 2% less and more volume, with the shape and atoms relaxed", "program": "The DFT code, with our own scripts for the modes and their slopes", "known_error": "In our only test on a metal, Sb, the slope was nearly twice the measured one, while in 14 insulators without moments, half of 62 measured slopes, all under 10 cm⁻¹ per GPa, were met within 0.4."}, "notes": ["A Grüneisen parameter is −d ln ν/d ln V, and a slope is that times the frequency over the bulk modulus, both at zero pressure and 0 K.", "In our tests, two codes' Grüneisen parameters differed by up to 0.15 for lines above 170 cm⁻¹, and mostly by up to 0.4 for those from 90 to 150, and none under 90 was compared. For a line near 90 cm⁻¹ that pressure softens fast, they were −5.9 and −4.4.", "In our tests on 20 non-magnetic metals in r²SCAN, 1.5 times the k-points along each axis changed the highest line's Grüneisen parameter by 3% or less in 18, and by 10 and 14% in the other two.", "The k-points can move a metal's low modes far: in our tests a denser mesh raised one by half in one metal, and made a large imaginary one real in another."], "caution": "Some of these results are doubtful; see the notes after them.", "structure": {"cell": {"a": 7.184, "b": 4.072, "c": 5.493}, "sites": [["Y", "4c", 0.1803, 0.25, 0.1322], ["Ni", "4c", 0.035, 0.25, 0.6182]], "relaxed_in": "r²SCAN", "starting_structure": "a measured one from the Crystallography Open Database"}, "values": {"highest_mode_slope_cm-1_per_GPa": 2.1, "highest_mode_gruneisen_parameter": 0.91, "least_gruneisen_parameter_of_modes_from_50_cm-1": 0.6, "modes": [{"frequency_cm-1": 92, "symmetry": "Ag", "allowed_in": "Raman", "gruneisen_parameter": 1.0, "slope_cm-1_per_GPa": 1.2, "kinetic_energy_and_motion": "Y 93%"}, {"frequency_cm-1": 92, "symmetry": "B1u", "allowed_in": "infrared", "gruneisen_parameter": 1.7, "slope_cm-1_per_GPa": 2.0, "kinetic_energy_and_motion": "Y 57%, Ni 43%"}, {"frequency_cm-1": 93, "symmetry": "B3u", "allowed_in": "infrared", "gruneisen_parameter": 0.9, "slope_cm-1_per_GPa": 1.0, "kinetic_energy_and_motion": "Ni 91%"}, {"frequency_cm-1": 95, "symmetry": "Au", "allowed_in": "neither Raman nor infrared", "gruneisen_parameter": 1.7, "slope_cm-1_per_GPa": 2.0, "kinetic_energy_and_motion": "Ni 94%"}, {"frequency_cm-1": 101, "symmetry": "B3g", "allowed_in": "Raman", "gruneisen_parameter": 1.3, "slope_cm-1_per_GPa": 1.6, "kinetic_energy_and_motion": "Y 100%"}, {"frequency_cm-1": 131, "symmetry": "B2g", "allowed_in": "Raman", "gruneisen_parameter": 0.9, "slope_cm-1_per_GPa": 1.4, "kinetic_energy_and_motion": "Ni 67%, Y 33%"}, {"frequency_cm-1": 131, "symmetry": "Au", "allowed_in": "neither Raman nor infrared", "gruneisen_parameter": 1.0, "slope_cm-1_per_GPa": 1.6, "kinetic_energy_and_motion": "Y 94%"}, {"frequency_cm-1": 132, "symmetry": "B1g", "allowed_in": "Raman", "gruneisen_parameter": 0.8, "slope_cm-1_per_GPa": 1.4, "kinetic_energy_and_motion": "Y 87%"}, {"frequency_cm-1": 133, "symmetry": "B2u", "allowed_in": "infrared", "gruneisen_parameter": 1.7, "slope_cm-1_per_GPa": 2.9, "kinetic_energy_and_motion": "Ni 60%, Y 40%"}, {"frequency_cm-1": 133, "symmetry": "Ag", "allowed_in": "Raman", "gruneisen_parameter": 0.6, "slope_cm-1_per_GPa": 1.1, "kinetic_energy_and_motion": "Y 58%, Ni 42%"}, {"frequency_cm-1": 140, "symmetry": "B3u", "allowed_in": "infrared", "gruneisen_parameter": 1.8, "slope_cm-1_per_GPa": 3.2, "kinetic_energy_and_motion": "Ni 52%, Y 48%"}, {"frequency_cm-1": 141, "symmetry": "B1u", "allowed_in": "infrared", "gruneisen_parameter": 1.1, "slope_cm-1_per_GPa": 1.9, "kinetic_energy_and_motion": "Ni 83%, Y 17%"}, {"frequency_cm-1": 145, "symmetry": "B2g", "allowed_in": "Raman", "gruneisen_parameter": 0.8, "slope_cm-1_per_GPa": 1.4, "kinetic_energy_and_motion": "Ni 86%"}, {"frequency_cm-1": 146, "symmetry": "Ag", "allowed_in": "Raman", "gruneisen_parameter": 1.6, "slope_cm-1_per_GPa": 3.0, "kinetic_energy_and_motion": "Ni 58%, Y 42%"}, {"frequency_cm-1": 147, "symmetry": "B1u", "allowed_in": "infrared", "gruneisen_parameter": 2.1, "slope_cm-1_per_GPa": 3.8, "kinetic_energy_and_motion": "Y 66%, Ni 34%"}, {"frequency_cm-1": 159, "symmetry": "Ag", "allowed_in": "Raman", "gruneisen_parameter": 1.5, "slope_cm-1_per_GPa": 3.0, "kinetic_energy_and_motion": "Ni 93%"}, {"frequency_cm-1": 169, "symmetry": "B2g", "allowed_in": "Raman", "gruneisen_parameter": 1.4, "slope_cm-1_per_GPa": 2.8, "kinetic_energy_and_motion": "Y 92%"}, {"frequency_cm-1": 172, "symmetry": "B3u", "allowed_in": "infrared", "gruneisen_parameter": 2.01, "slope_cm-1_per_GPa": 4.3, "kinetic_energy_and_motion": "Y 83%, Ni 17%"}, {"frequency_cm-1": 183, "symmetry": "B2g", "allowed_in": "Raman", "gruneisen_parameter": 1.4, "slope_cm-1_per_GPa": 3.2, "kinetic_energy_and_motion": "Y 60%, Ni 40%"}, {"frequency_cm-1": 185, "symmetry": "B1g", "allowed_in": "Raman", "gruneisen_parameter": 1.35, "slope_cm-1_per_GPa": 3.1, "kinetic_energy_and_motion": "Ni 87%"}, {"frequency_cm-1": 185, "symmetry": "B3g", "allowed_in": "Raman", "gruneisen_parameter": 0.91, "slope_cm-1_per_GPa": 2.1, "kinetic_energy_and_motion": "Ni 100%"}], "bulk_modulus_GPa": 81, "percent_change_of_axes_for_1_percent_of_volume": {"a": 0.42, "b": 0.15, "c": 0.43}}, "ground_state": {"method": "r²SCAN", "program": "dft", "energy_above_hull_meV_per_atom": 0, "magnetic_order": "none"}, "notes_on_the_results": {"notes": ["If it's really a metal, free electrons largely hide the infrared lines.", "A separate calculation of its harmonic spectrum, by frozen waves, found no imaginary mode at its own wavevectors."]}, "run_times": {"this_property": ["r²SCAN relaxation in a fixed cell, 8 runs (8 atoms, 540 k-points): from 6 s (1 step) to 36 s (3 steps) on 16 vCPUs, summing to 2.6 min.", "r²SCAN DFPT Γ-point phonons with their ground state, 3 runs (8 atoms, 540 k-points): 6.2 to 17 min each on 16 vCPUs, summing to 36 min.", "Together these used 10 vCPU-hours."]}}